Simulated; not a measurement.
{"formula": "CdAl3(BO3)4", "space_group": "R32", "property": "band gap", "method": {"name": "HSE06, without phonons or spin–orbit coupling", "program": "dft", "known_error": "In our tests HSE06 and r²SCAN disagreed on which magnets are half-metals, as on Co₂MnSi and Co₂FeSi, and we have no test of one spin's gap against measurement."}, "notes": ["HSE06 exaggerates a metal's splitting of the spins, and can make a half-metal of one that really has no such gap, or no moments.", "The calculation keeps the crystal's symmetry, so it could miss a gap that needs orbitals or charges to order, or atoms to pair.", "The remaining notes are on the crystal's structure and ground state.", "Without a U, r²SCAN can turn an insulating oxide or halide with moments into a metal.", "r²SCAN can give a metal moments that are too large, or that the real one lacks, and can choose the wrong order."], "caution": "The crystal's structure or ground state is in some doubt; see the notes after the results.", "values": {"band_gap_eV": 0.0, "gap_of_one_spin_eV": 6.42}, "structure": {"cell": {"a": 9.276, "c": 7.245}, "sites": [["Cd", "3a", 0, 0, 0], ["Al", "9d", 0.5579, 0, 0], ["B", "3b", 0, 0, 0.5], ["B", "9e", 0.4433, 0, 0.5], ["O", "9e", 0.5914, 0, 0.5], ["O", "9e", 0.8519, 0, 0.5], ["O", "18f", 0.0348, 0.2208, 0.189]], "relaxed_in": "r²SCAN", "starting_structure": "a calculated one from the Alexandria database"}, "ground_state": {"method": "r²SCAN", "program": "dft", "energy_above_hull_meV_per_atom": 34, "band_gap_eV": 0.0, "magnetic_order": "ferromagnetic", "kind_of_order_is_decided_in_this_method": false}, "notes_on_the_results": {"notes": ["It is a half-metal in HSE06: the majority spin has a gap of 6.42 eV, with the Fermi level about 0.7 eV above the gap's lower edge.", "In r²SCAN it is a half-metal too.", "The remaining notes are on the crystal's structure and ground state.", "The magnetic order is undecided, since a rougher run with opposed spins, which are slight within the atomic spheres, ended near or below parallel spins and wasn't followed up.", "The ground state's Fermi level lies about 0.2 eV below a gap of about 4.8 eV, with 1 hole between them for every 20 atoms. A functional without exact exchange, or a high symmetry, can spread out a carrier that the real crystal traps."]}, "run_times": {"this_property": ["HSE06 single point with band energies (20 atoms, 100 k-points, bands at 7 k-points, spin-polarised): 2.1 min on 16 vCPUs (Intel Xeon)."]}}